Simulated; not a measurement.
{"formula": "ZnS", "space_group": "F-43m", "property": "a dopant's or impurity's charge states, levels and formation energy", "of": {"defect": "interstitial Mo"}, "series": ["Guests between the atoms in ZnS (F-43m)", "Mo between the atoms in different crystals"], "results": {"r²SCAN": {"method": {"name": "r²SCAN supercell at one k-point, searched from several starting structures in PBEsol, with more supplied afterwards, corrected for its size, and set against HSE06's band edges, with the energies of the states that are stable or nearly so from a larger supercell of 128 atoms", "program": "VASP 6.6.1 for the supercells and the alignment of the band edges, and our DFT code for the host's permittivities, gap in HSE06 and competing phases, with our own scripts for the search, the relaxations and the size correction", "known_error": "As it's run here, against 10 measured levels of interstitials (all in Si or Ge), this method was 0.08 eV off on average, or 7% of the gap (18% at worst), where guessing mid-gap is 27% off. Any that it didn't find in the gap (2) count as at its edge. That passed our mark. As it's run here, against 33 measured levels of 4d and 5d metals on a site (21 in Si or Ge), this method was 0.18 eV off on average, or 14% of the gap (35% at worst), and mostly too high, where guessing mid-gap is 26% off. Any that it didn't find in the gap (5) count as at its edge. That passed our mark. The tests of the method as it's run here weren't blind: the calculation, and our rules for which values count, were refined after results on those cases had been seen, though nothing was fitted to them. Formation energies were checked only for 8 interstitial 3d metals in Si, and were 0.43 eV (16%) from measured ones on average, and mostly too low.", "formation_energies": "They are VASP's, all lowered by 0.07 eV, which is our DFT code's difference from it on single points at a charge of +1, each with its own elements. That is because VASP's PAW files here are lighter."}, "values": {"host_band_gap_in_HSE06_eV": 3.38, "stable_charges": [3, 2, 1, 0], "transition_levels": [{"charges": "+3/+2", "above_valence_band_eV": 0.87, "below_conduction_band_eV": 2.51}, {"charges": "+2/+1", "above_valence_band_eV": 1.64, "below_conduction_band_eV": 1.74}, {"charges": "+1/0", "above_valence_band_eV": 2.49, "below_conduction_band_eV": 0.88}], "formation_energy_with_fermi_level_at_valence_band_top_eV": {"+4": 0.34, "+3": 0.2, "+2": 1.07, "+1": 2.7, "0": 5.2, "-1": 9.23}, "formation_energy_with_fermi_level_in_mid_gap_eV": 4.39, "growth_for_these_energies": {"favours_the_defect": "most", "chemical_potentials_from_elements_at_0_K_eV": {"Mo": 0.0}, "in_equilibrium_with": ["elemental Mo"]}, "unpaired_electrons": {"+3": 3, "+2": 2, "+1": 1, "0": 0}, "capture_of_a_carrier": {"charge_before": 2, "captures": "electron", "zero_phonon_line_eV": 1.74, "relaxation_energy_eV": 0.3, "mean_phonon_energy_meV": 28, "huang_rhys_factor": 10.6, "classical_barrier_to_nonradiative_capture_eV": 1.73, "emission_peak_if_radiative_eV": 1.44, "emission_width_at_300_K_eV": 0.31}}, "bader_charges": {"method": "Bader's partition of r²SCAN's density in our DFT code, on VASP's structures and spins, in units of e. They are usually much smaller than formal charges.", "by_the_cell's_charge": {"+3": {"guest": 1.32, "nearest_neighbours": [{"element": "Zn", "count": 4, "mean_charge": 0.95, "in_the_perfect_crystal": 0.97}, {"element": "S", "count": 6, "mean_charge": -0.94, "in_the_perfect_crystal": -0.97}]}, "+2": {"guest": 1.05, "nearest_neighbours": [{"element": "Zn", "count": 4, "mean_charge": 0.93, "in_the_perfect_crystal": 0.97}, {"element": "S", "count": 6, "mean_charge": -0.96, "in_the_perfect_crystal": -0.97}]}, "+1": {"guest": 0.78, "nearest_neighbours": [{"element": "Zn", "count": 4, "mean_charge": 0.9, "in_the_perfect_crystal": 0.97}, {"element": "S", "count": 6, "mean_charge": -0.98, "in_the_perfect_crystal": -0.97}]}, "0": {"guest": 0.54, "nearest_neighbours": [{"element": "Zn", "count": 4, "mean_charge": 0.87, "in_the_perfect_crystal": 0.97}, {"element": "S", "count": 6, "mean_charge": -1.0, "in_the_perfect_crystal": -0.97}]}}}, "second_code": {"method": "Our DFT code repeated the stable states in r²SCAN as single points on VASP's structures and spins, with its own PAW files and its own energies of the elements. It then searched each for a lower electronic state, with the spin free and the atoms held. The structures, the band edges, any change in a larger supercell and any hydrogen-like estimate are taken from the first calculation, so those aren't checked.", "levels_above_valence_band": {"(+3/+2)": {"VASP_eV": 0.87, "dft_eV": 0.88, "difference_as_percent_of_the_gap": 0.4}, "(+2/+1)": {"VASP_eV": 1.64, "dft_eV": 1.66, "difference_as_percent_of_the_gap": 0.7}, "(+1/0)": {"VASP_eV": 2.49, "dft_eV": 2.51, "difference_as_percent_of_the_gap": 0.5}}, "formation_energy_from_the_elements_in_mid_gap": {"VASP_eV": 4.46, "dft_eV": 4.39, "difference_as_percent": -1.5}, "search_by_charge": {"+3": "It found no state more than 0.05 eV lower.", "+2": "It found no state more than 0.05 eV lower.", "+1": "It found no state more than 0.05 eV lower.", "0": "It found no state more than 0.05 eV lower."}}, "g0w0": {"method": "Our DFT code ran G₀W₀ from r²SCAN, without spin–orbit coupling, on the host's own cell, with a k-mesh of 4×4×4, and on the defect's closed shells, with the supercell's 54 sites and one k-point. A closed shell's quasiparticle gives the level with the atoms held, and our own code corrects that for the cell's size, taking its charge as a point. VASP's energy of the relaxation that follows is added where an electron leaves, and subtracted where one arrives. A level that takes several electrons at once is the mean of its steps. These levels weren't converged in the cell's size or checked against measurements, and a d or f level can depend strongly on the functional from which G₀W₀ starts.", "host's_gap_eV": 3.76, "levels": {"(+1/0)": {"r²SCAN's_level_as_percent_of_HSE06's_gap": 74, "G₀W₀'s_level_above_its_valence_band_eV": 2.83, "as_percent_of_its_gap": 75, "steps": [{"from_charge": 0, "to_charge": 1, "G₀W₀'s_level_with_the_atoms_held_eV": 2.5, "r²SCAN's_relaxation_energy_eV": 0.33}]}}}}, "HSE06": {"method": {"name": "HSE06 supercell at one k-point, with the atoms relaxed from where r²SCAN left them after a search in PBEsol, and from the structures that were supplied afterwards, and corrected for its size, with r²SCAN's changes of energy in a larger supercell of 128 atoms", "program": "Our DFT code, after the semilocal runs in VASP 6.6.1, with our own scripts for the search, the relaxations and the size correction", "known_error": "As it's run here, against 9 measured levels of interstitials (all in Si or Ge), this method was 0.13 eV off on average, or 12% of the gap (28% at worst), where guessing mid-gap is 26% off. Any that it didn't find in the gap (2) count as at its edge. That missed our pass mark, since it lacked over a fifth of the levels. It gave no value for 1 more. As it's run here, against 33 measured levels of 4d and 5d metals on a site (21 in Si or Ge), this method was 0.12 eV off on average, or 10% of the gap (32% at worst), and mostly too high, where guessing mid-gap is 26% off. Any that it didn't find in the gap (6) count as at its edge. That passed our mark. The tests of the method as it's run here weren't blind: the calculation, and our rules for which values count, were refined after results on those cases had been seen, though nothing was fitted to them."}, "values": {"host_band_gap_eV": 3.38, "stable_charges": [3, 2, 1, 0], "transition_levels": [{"charges": "+3/+2", "above_valence_band_eV": 0.81, "below_conduction_band_eV": 2.57}, {"charges": "+2/+1", "above_valence_band_eV": 1.69, "below_conduction_band_eV": 1.69}, {"charges": "+1/0", "above_valence_band_eV": 2.59, "below_conduction_band_eV": 0.78}], "capture_of_a_carrier": {"charge_before": 1, "captures": "hole", "zero_phonon_line_eV": 1.69, "relaxation_energy_eV": 0.33, "mean_phonon_energy_meV": 32, "huang_rhys_factor": 10.4, "classical_barrier_to_nonradiative_capture_eV": 1.4, "emission_peak_if_radiative_eV": 1.36, "emission_width_at_300_K_eV": 0.33}}}, "DD-RSH-CAM": {"method": {"name": "DD-RSH-CAM supercell at one k-point, with the atoms relaxed from where r²SCAN left them after a search in PBEsol, and from the structures that were supplied afterwards, and corrected for its size, with r²SCAN's changes of energy in a larger supercell of 128 atoms", "program": "Our DFT code, after the semilocal runs in VASP 6.6.1, with our own scripts for the search, the relaxations and the size correction", "known_error": "As it's run here, against 9 measured levels of interstitials (all in Si or Ge), this method was 0.23 eV off on average, or 20% of the gap (54% at worst), and mostly too high, where guessing mid-gap is 26% off. Any that it didn't find in the gap (2) count as at its edge. That missed our pass mark, since it lacked over a fifth of the levels. It gave no value for 1 more. As it's run here, against 31 measured levels of 4d and 5d metals on a site (21 in Si or Ge), this method was 0.17 eV off on average, or 13% of the gap (32% at worst), and mostly too high, where guessing mid-gap is 25% off. Any that it didn't find in the gap (6) count as at its edge. That passed our mark. It gave no value for 2 more. The tests of the method as it's run here weren't blind: the calculation, and our rules for which values count, were refined after results on those cases had been seen, though nothing was fitted to them."}, "values": {"host_band_gap_eV": 4.09, "stable_charges": [3, 2, 1, 0], "transition_levels": [{"charges": "+3/+2", "above_valence_band_eV": 1.27, "below_conduction_band_eV": 2.82}, {"charges": "+2/+1", "above_valence_band_eV": 2.19, "below_conduction_band_eV": 1.9}, {"charges": "+1/0", "above_valence_band_eV": 3.14, "below_conduction_band_eV": 0.95}], "capture_of_a_carrier": {"charge_before": 1, "captures": "hole", "zero_phonon_line_eV": 2.19, "relaxation_energy_eV": 0.34, "mean_phonon_energy_meV": 33, "huang_rhys_factor": 10.4, "classical_barrier_to_nonradiative_capture_eV": 2.52, "emission_peak_if_radiative_eV": 1.85, "emission_width_at_300_K_eV": 0.33}}}}, "agreement": "The functionals r²SCAN, HSE06 and DD-RSH-CAM agree that this defect can turn positive (a donor level), and that it is stable at a charge of +3, +2, +1 and 0. A level counts here however deep it is, and needn't dope the crystal. Of the levels that can be compared, (+3/+2) differs most: r²SCAN, HSE06 and DD-RSH-CAM put it 26%, 24% and 31% of the way up their gaps, and differ by 7% of the gap. These results aren't independent: they share the structures that were supplied, the hybrids otherwise start from r²SCAN's structures and spins, or from each other's, and try no other charge, and r²SCAN takes HSE06's band edges.", "formation_energy_from_the_elements_in_mid_gap": {"about": "The guest comes from its element at 0 K, and any atom that it replaces returns to its own, so no compound limits their chemical potentials. The Fermi level is in the middle of HSE06's gap, and each method has its own lowest charge there. The elements have r²SCAN's structures and magnetic orders in each method, but for weak moments and moves worth under 0.05 eV, and any change that r²SCAN found in a larger supercell is added in each. Unless it's noted otherwise, the r²SCAN and rev-vdW-DF2 values are VASP's, shifted by our DFT code's difference from it on single points in r²SCAN. The HSE06 value comes from the same code and supercells as its levels, with no dispersion forces. The rev-vdW-DF2 value comes from single points in VASP on r²SCAN's structures and spins, at each charge within 0.5 eV of the lowest in r²SCAN. HSE06's and rev-vdW-DF2's formation energies haven't been checked against measurements. The charge in mid-gap is +1 in r²SCAN, +2 in HSE06, +1 in rev-vdW-DF2. HSE06's value rests on elemental Mo, and a hybrid is poorly suited to a metal with partly filled d bands.", "r²SCAN": {"program": "VASP, shifted towards our DFT code", "charge": 1, "energy_eV": 4.39}, "HSE06": {"program": "our DFT code", "charge": 2, "energy_eV": 4.26, "by_charge_with_fermi_level_at_valence_band_top_eV": {"+3": 0.08, "+2": 0.88, "+1": 2.57, "0": 5.17}}, "rev-vdW-DF2": {"program": "VASP, shifted towards our DFT code", "charge": 1, "energy_eV": 4.54}, "agreement": {"on_the_sign": "they agree", "spread_eV": 0.28, "spread_as_percent_of_the_mean_size": 6}}, "explaining_quantities": {"about": "These are for the first supercell, and the charges that came out stable, except those whose energy is only an estimate. Each functional relaxes from the last one's structure, and stops once it's predicted to gain under 8 meV more (16 in r²SCAN, after its first step), so distances may be a few hundredths of an Å off its own minimum, or still the last one's. One k-point can split bonds that should be equal, by as much as 6% for a soft centre in a narrow gap, and so a splitting of that size doesn't show a real distortion. A guest's move off its site may be false too. Orbitals are Kohn–Sham ones at the supercell's one k-point, which misses the band edges, and count from that functional's own valence-band top with no correction for the cell's charge, so they aren't transition levels. The nearest atoms needn't all be bonded.", "host_band_edges_on_r²SCAN's_structure_with_the_mean_potentials_aligned": {"r²SCAN": {"valence_band_top_eV": 0.0, "conduction_band_bottom_eV": 2.7}, "HSE06": {"valence_band_top_eV": -0.45, "conduction_band_bottom_eV": 2.92}}, "host_static_permittivity_in_r²SCAN_principal_values": [8.5, 8.5, 8.5], "r²SCAN": {"moments_and_shares": "within VASP's atomic spheres", "by_charge": {"+3": {"nearest_atoms_Å": {"S": [2.61, 2.61, 2.61, 2.61, 2.61, 2.62], "Zn": [2.67, 2.67, 2.67, 2.67]}, "largest_move_of_a_host_atom_Å": 0.33, "the_cell's_moment_μB": 3, "moment_on_the_guest_μB": 2.33, "highest_filled_orbital": {"eV": -0.23, "percent_on_the_guest": 0}, "lowest_empty_orbital": {"eV": 1.45, "percent_on_the_guest": 76}}, "+2": {"nearest_atoms_Å": {"Zn": [2.55, 2.64, 2.66, 2.67], "S": [2.62, 2.63, 2.63, 2.64, 2.66, 2.71]}, "largest_move_of_a_host_atom_Å": 0.33, "the_cell's_moment_μB": 2, "moment_on_the_guest_μB": 1.56, "highest_filled_orbital": {"eV": 1.14, "percent_on_the_guest": 72}, "lowest_empty_orbital": {"eV": 1.86, "percent_on_the_guest": 74}}, "+1": {"nearest_atoms_Å": {"Zn": [2.53, 2.53, 2.65, 2.65], "S": [2.62, 2.69, 2.69, 2.69, 2.7, 2.71]}, "largest_move_of_a_host_atom_Å": 0.31, "the_cell's_moment_μB": 1, "moment_on_the_guest_μB": 0.8, "highest_filled_orbital": {"eV": 1.62, "percent_on_the_guest": 72}, "lowest_empty_orbital": {"eV": 2.39, "percent_on_the_guest": 75}}, "0": {"nearest_atoms_Å": {"Zn": [2.51, 2.52, 2.55, 2.56], "S": [2.7, 2.71, 2.71, 2.71, 2.72, 2.72]}, "largest_move_of_a_host_atom_Å": 0.22, "the_cell's_moment_μB": 0, "highest_filled_orbital": {"eV": 2.1, "percent_on_the_guest": 72}, "lowest_empty_orbital": {"eV": 3.59, "percent_on_the_guest": 4}}}}, "HSE06": {"moments_and_shares": "Hirshfeld's and Voronoi's, in our DFT code", "by_charge": {"+3": {"nearest_atoms_Å": {"S": [2.58, 2.58, 2.58, 2.58, 2.58, 2.59], "Zn": [2.67, 2.67, 2.68, 2.68]}, "largest_move_of_a_host_atom_Å": 0.34, "the_cell's_moment_μB": 3, "moment_on_the_guest_μB": 2.26, "highest_filled_orbital": {"eV": -0.26, "percent_on_the_guest": 0}, "lowest_empty_orbital": {"eV": 2.26, "percent_on_the_guest": 57}}, "+2": {"nearest_atoms_Å": {"Zn": [2.56, 2.64, 2.67, 2.67], "S": [2.6, 2.6, 2.6, 2.61, 2.63, 2.67]}, "largest_move_of_a_host_atom_Å": 0.34, "the_cell's_moment_μB": 2, "moment_on_the_guest_μB": 1.51, "highest_filled_orbital": {"eV": 1.11, "percent_on_the_guest": 58}, "lowest_empty_orbital": {"eV": 2.79, "percent_on_the_guest": 55}}, "+1": {"nearest_atoms_Å": {"Zn": [2.53, 2.54, 2.65, 2.66], "S": [2.59, 2.66, 2.66, 2.66, 2.66, 2.68]}, "largest_move_of_a_host_atom_Å": 0.32, "the_cell's_moment_μB": 1, "moment_on_the_guest_μB": 0.76, "highest_filled_orbital": {"eV": 1.69, "percent_on_the_guest": 58}, "lowest_empty_orbital": {"eV": 3.36, "percent_on_the_guest": 54}}, "0": {"nearest_atoms_Å": {"Zn": [2.52, 2.53, 2.56, 2.56], "S": [2.68, 2.68, 2.68, 2.68, 2.69, 2.69]}, "largest_move_of_a_host_atom_Å": 0.22, "the_cell's_moment_μB": 0, "highest_filled_orbital": {"eV": 2.23, "percent_on_the_guest": 57}, "lowest_empty_orbital": {"eV": 4.31, "percent_on_the_guest": 2}}}}, "DD-RSH-CAM": {"moments_and_shares": "Hirshfeld's and Voronoi's, in our DFT code", "by_charge": {"+3": {"nearest_atoms_Å": {"S": [2.57, 2.57, 2.57, 2.57, 2.57, 2.58], "Zn": [2.69, 2.69, 2.69, 2.69]}, "largest_move_of_a_host_atom_Å": 0.36, "the_cell's_moment_μB": 3, "moment_on_the_guest_μB": 2.35, "highest_filled_orbital": {"eV": -0.28, "percent_on_the_guest": 0}, "lowest_empty_orbital": {"eV": 3.09, "percent_on_the_guest": 56}}, "+2": {"nearest_atoms_Å": {"Zn": [2.57, 2.65, 2.68, 2.68], "S": [2.59, 2.59, 2.59, 2.61, 2.62, 2.65]}, "largest_move_of_a_host_atom_Å": 0.34, "the_cell's_moment_μB": 2, "moment_on_the_guest_μB": 1.56, "highest_filled_orbital": {"eV": 1.18, "percent_on_the_guest": 59}, "lowest_empty_orbital": {"eV": 3.64, "percent_on_the_guest": 53}}, "+1": {"nearest_atoms_Å": {"Zn": [2.54, 2.54, 2.65, 2.65], "S": [2.58, 2.64, 2.65, 2.65, 2.65, 2.67]}, "largest_move_of_a_host_atom_Å": 0.32, "the_cell's_moment_μB": 1, "moment_on_the_guest_μB": 0.78, "highest_filled_orbital": {"eV": 1.81, "percent_on_the_guest": 59}, "lowest_empty_orbital": {"eV": 4.24, "percent_on_the_guest": 51}}, "0": {"nearest_atoms_Å": {"Zn": [2.52, 2.53, 2.56, 2.56], "S": [2.66, 2.67, 2.67, 2.67, 2.67, 2.68]}, "largest_move_of_a_host_atom_Å": 0.22, "the_cell's_moment_μB": 0, "highest_filled_orbital": {"eV": 2.38, "percent_on_the_guest": 58}, "lowest_empty_orbital": {"eV": 5.06, "percent_on_the_guest": 1}}}}}, "structure": {"host": {"relaxed_in": "r²SCAN", "relaxed_by": "our DFT code", "cell": {"a": 5.39}, "sites": [["Zn", "4a", 0, 0, 0], ["S", "4c", 0.25, 0.25, 0.25]], "starting_structure": "a measured one from the Crystallography Open Database"}, "defect_in_r²SCAN": {"supercell_vectors_Å": [[-8.085, 0.0, 8.085], [0.0, 8.085, 8.085], [-8.085, 8.085, 0.0]], "the_16_nearest_atoms_from_the_guest_by_charge_Å": {"+3": [["S", 0.0, -2.61, 0.0], ["S", 2.61, 0.0, -0.01], ["S", -0.02, 0.01, 2.61], ["S", 0.01, 0.0, -2.61], ["S", -2.61, 0.0, 0.01], ["S", 0.0, 2.62, 0.0], ["Zn", 1.54, -1.52, -1.55], ["Zn", -1.55, -1.52, 1.54], ["Zn", 1.53, 1.56, 1.53], ["Zn", -1.54, 1.56, -1.53], ["Zn", 1.38, -4.05, 1.39], ["Zn", 1.38, -1.38, 4.05], ["Zn", 4.05, -1.38, 1.38], ["Zn", -1.4, -4.06, -1.39], ["Zn", -1.39, -1.38, -4.06], ["Zn", -4.07, -1.38, -1.39]], "+2": [["Zn", -1.46, 1.53, -1.43], ["S", 0.0, -0.03, 2.62], ["S", 2.63, -0.03, 0.0], ["S", 0.01, -2.63, 0.01], ["Zn", 1.5, 1.56, 1.5], ["S", 0.05, -0.05, -2.64], ["S", -2.66, -0.05, 0.06], ["Zn", -1.55, -1.54, 1.53], ["Zn", 1.55, -1.54, -1.54], ["S", 0.04, 2.71, 0.04], ["Zn", -1.35, -1.39, -4.03], ["Zn", -4.04, -1.39, -1.35], ["Zn", -1.36, -4.05, -1.36], ["Zn", 1.4, 1.36, -4.04], ["Zn", -1.36, 1.36, 4.05], ["Zn", 4.05, 1.36, -1.36]], "+1": [["Zn", -1.46, 1.46, -1.46], ["Zn", 1.47, 1.46, 1.46], ["S", 0.0, -2.62, 0.0], ["Zn", 1.55, -1.48, -1.55], ["Zn", -1.55, -1.49, 1.55], ["S", -2.69, -0.06, 0.06], ["S", -0.06, -0.06, 2.69], ["S", 0.06, -0.06, -2.69], ["S", 2.7, -0.06, -0.05], ["S", 0.0, 2.71, 0.01], ["Zn", -1.36, -4.02, -1.36], ["Zn", 1.36, -4.02, 1.36], ["Zn", 1.35, -1.37, 4.04], ["Zn", -4.04, -1.37, -1.35], ["Zn", 1.37, 4.04, -1.36], ["Zn", -1.35, -1.37, -4.04]], "0": [["Zn", -1.45, 1.45, -1.45], ["Zn", 1.46, 1.45, 1.46], ["Zn", -1.47, -1.48, 1.47], ["Zn", 1.47, -1.48, -1.47], ["S", 0.01, 2.7, 0.01], ["S", -2.71, -0.02, 0.03], ["S", 0.04, -0.02, -2.71], ["S", 2.71, -0.01, -0.03], ["S", -0.03, -0.01, 2.72], ["S", 0.0, -2.72, 0.0], ["Zn", -4.02, -1.36, -1.33], ["Zn", 1.35, 4.02, -1.35], ["Zn", 4.03, -1.36, 1.34], ["Zn", -1.34, -1.36, -4.03], ["Zn", 1.34, -1.35, 4.03], ["Zn", -1.35, 4.03, 1.35]]}}}, "notes": {"on all the methods": ["Charges from +6 to −2 were calculated, in a supercell of 54 atoms whose images lie 11.4 Å apart. There, at one mean-value k-point, away from Γ, VASP relaxed 151 defect structures with PBEsol, and then, with r²SCAN, the best at each charge that the defect held. A relaxation stops, often at its first step in the second functional, once it is predicted to gain under 4 meV more in the first or 8 meV in the second (16 after its first step), and that gain is counted. One that runs out of steps may have up to 50 meV left. The size correction (after Kumagai and Oba) uses a static permittivity of 8.5. Of the structures in PBEsol, 96 began from random places, at charges of +3, +2, +1 and 0. An earlier best structure at each such charge was also relaxed further in PBEsol, towards a tolerance of 0.2 meV. Where PBEsol left other forms near the best there, the lowest few were relaxed in r²SCAN too. Last, eleven in PBEsol began from the best structure of a nearby charge. That stage found no clearly lower state that is counted. After all that, one more structure was supplied, since other runs of ours suggested a lower state or a further stable charge. At +4 there was one that we had reached by relaxations, at this charge or others, from a structure that our searches by DFT had found for another guest in this crystal. That one was relaxed in r²SCAN in the first supercell and, if it was sound there, in the larger one, which decides. That lowered r²SCAN's own state by 0.71 eV at +4. Each form that we had reached so was also tried in PBEsol at any nearby charge where it seemed promising, and only the best were supplied.", "But for what was supplied, only its likeliest places and some random ones were calculated, so a lower one may have been missed.", "A guest that takes a host atom's site, and leaves that atom between the others, can count as this defect too, but the search often misses such forms. The values aren't compared with those of the two as separate defects, which may cost less.", "Only the nearest neighbours are listed, so longer bonds may be left out.", "Every value leaves out spin–orbit coupling, which in r²SCAN narrows the host's gap by 0.02 eV (1%).", "The host was relaxed with its symmetry kept. On a coarser k-mesh that both codes took, VASP's gap with the supercell's PAW files differs from our DFT code's in HSE06 by −0.023 eV (−0.7%), and in DD-RSH-CAM by −0.018 eV (−0.4%).", "DD-RSH-CAM's share of exact exchange comes from the electronic permittivity in r²SCAN, and wasn't made self-consistent. Fitted to the screening in the random-phase approximation on r²SCAN's bands, its inverse range is 1.30 Å⁻¹.", "The search can still miss a lower structure. In 91 settled defects of a random sample, twelve further random starting structures at each charge that they held lowered the least energy at some Fermi level by over 0.1 eV in 11, in r²SCAN's first supercell. The median of those falls was 0.4 eV (17% of the gap), and the largest 1.9 eV. Counting unstable charges too, 27 of 424 states fell by over 0.1 eV. This record's search had one more round than was tested there, and how often that still misses a structure wasn't measured.", "To scale any error here, 0.1 eV is 3% of this crystal's gap in HSE06. The tests and other runs of ours that the methods' notes cite mostly used earlier builds of the programs."], "on r²SCAN": ["Aligned by the mean electrostatic potential, HSE06's valence-band top lies 0.45 eV below r²SCAN's, and its conduction-band bottom 0.22 eV above r²SCAN's, whose gap is 2.70 eV with the supercell's settings. Unless it is said below, a deep level stays put while those edges move, so its depth changes by that edge's shift.", "With r²SCAN, VASP also relaxed the states that are stable or nearly so in a larger supercell, of 128 atoms whose images lie 15.2 Å apart, and corrected them likewise. That changed their energies by +0.03 eV at +4, −0.14 eV at +3, −0.05 eV at +2, −0.01 eV at +1 and −0.01 eV at 0. The results include those changes, while the structures and the relaxation that follows a capture are the first cell's. Any other charge takes the change of the nearest one that was repeated. Counting from the valence-band top, the first cell alone gave (+4/+3) at 0.03 eV; (+3/+2) at 0.77 eV; (+2/+1) at 1.59 eV; (+1/0) at 2.49 eV.", "At a charge of +3, with three unpaired electrons and 88% of the atoms' spin on one Mo, it has 6 S at 2.61 Å and 4 Zn at 2.67 Å. At a charge of +2, with two unpaired electrons and 87% of the atoms' spin on one Mo, it has 4 Zn at 2.55 to 2.67 Å and 6 S at 2.62 to 2.71 Å. At a charge of +1, with one unpaired electron and 86% of the atoms' spin on one Mo, it has 4 Zn at 2.53 to 2.65 Å and 6 S at 2.62 to 2.71 Å. At a charge of 0, it has 4 Zn at 2.51 to 2.56 Å and 6 S at 2.71 Å.", "At a charge of +2 the defect can capture an electron from the conduction-band bottom, which frees 1.74 eV. The atoms then move, by 1.9 amu^½ Å in mass-weighted distance, and give 0.30 eV to phonons, so the emission peaks at 1.44 eV. Of that relaxation, 0.13 eV is the correction for the cell's size, mostly for the ions' polarisation beyond it. The motion and its forces are only those within the cell. By the forces that set off that motion, the phonons' mean energy is 28 meV, and so the Huang–Rhys factor is 11. That makes the band 0.22 eV wide at half its height in the cold, and 0.31 eV at 300 K. The two states' parabolas cross 1.7 eV up, which is the classical barrier to capture without light. Any error in HSE06's gap passes into these energies. Stiff modes rule the phonons' mean energy, so the Huang–Rhys factor is a lower bound. This isn't the light of a transition within Mo's own d or f shells, which wasn't calculated. In our tests of an earlier version of this method in GaN, emission peaks were 0.15 to 0.9 eV too low, or 4 to 26% of its gap.", "Where Mo has a partly filled d or f shell, its levels are less sure, since r²SCAN misplaces such a shell.", "With the Fermi level at the valence-band top, the formation energy is 3.88 eV at a charge of +6, 2.24 eV at +5 and 13.59 eV at −2. By these runs those charges are never stable, and in a larger cell the defect may not keep them.", "The size correction reaches 3.9 eV in the first supercell, so the energy at a charge of +4 and +3 is less sure. HSE06 often makes so wide a gap too narrow, by a few tenths of an eV or, in the widest, by over 2 eV, so levels may lie further from one edge or both than is given, and one just inside the true gap may be missed. The edges' error also passes into the formation energies of charged states, and of those with a shallow or localised carrier.", "The chemical potentials rest on energies at 0 K in r²SCAN, by our DFT code, of the elements, the host and any competing phases, each relaxed within its symmetry and searched for lower magnetic states in small cells. Those phases were picked from lists of known and predicted crystals by earlier calculations and learned potentials' estimates, so one may have been missed. Unmeasured cells that seem to be only the host with a little of the guest weren't counted."], "on HSE06": ["Our DFT code then relaxed the perfect cell and ten of the defect's structures in HSE06, on the same lattice. The perfect cell's atoms hardly moved. The valence-band top is the perfect cell's highest level, moved by HSE06's step from its k-point to the true top, and the gap of 3.4 eV is HSE06's by our DFT code.", "At each structure's end our DFT code searched for a lower electronic state, with the net spin free. The atoms were held in that search, so it can miss a state that is lower only once they have moved. For the states that count it found none more than 0.03 eV lower.", "Last, this hybrid relaxed the defect straight from each supplied structure. At +4 that gave the state that counts, whose gain on relaxing is from there.", "With r²SCAN, VASP also relaxed the states that are stable or nearly so in a larger supercell, of 128 atoms whose images lie 15.2 Å apart, and corrected them likewise. That changed their energies by +0.03 eV at +4, −0.14 eV at +3, −0.05 eV at +2, −0.01 eV at +1 and −0.01 eV at 0. HSE06 wasn't run in that cell, and its energies at those charges are given the same changes. Any other charge takes the change of the nearest one that was repeated.", "As the Fermi level rises through the gap, the defect's charge goes from +3 to +2, then +1, then 0. (+3/+2) lies 0.81 eV above the valence-band top and 2.57 eV below the conduction-band bottom. (+2/+1) lies 1.69 eV above the valence-band top and 1.69 eV below the conduction-band bottom. (+1/0) lies 2.59 eV above the valence-band top and 0.78 eV below the conduction-band bottom. No negative state was found to be stable in the gap.", "Counting from the valence-band top, the study from r²SCAN's energies, in the same gap, has (+3/+2) at 0.87 eV; (+2/+1) at 1.64 eV; (+1/0) at 2.49 eV.", "At a charge of +3, with three unpaired electrons and 75% of the atoms' spin on one Mo, it has 6 S at 2.58 Å and 4 Zn at 2.68 Å. At a charge of +2, with two unpaired electrons and 76% of the atoms' spin on one Mo, it has 4 Zn at 2.56 to 2.67 Å and 6 S at 2.60 to 2.67 Å. At a charge of +1, with one unpaired electron and 76% of the atoms' spin on one Mo, it has 4 Zn at 2.53 to 2.66 Å and 6 S at 2.59 to 2.68 Å. At a charge of 0, it has 4 Zn at 2.52 to 2.56 Å and 6 S at 2.68 Å.", "The defect's own relaxation in HSE06 gained 0.02 eV at +6, 0.02 eV at +5, 0.00 eV at +4, 0.04 eV at +3, 0.03 eV at +2, 0.03 eV at +1, 0.02 eV at 0, 0.02 eV at −1 and 0.02 eV at −2.", "At a charge of +1 the defect can capture a hole from the valence-band top, which frees 1.69 eV. The atoms then move, by 1.8 amu^½ Å in mass-weighted distance, and give 0.33 eV to phonons, so the emission peaks at 1.36 eV. Of that relaxation, 0.15 eV is the correction for the cell's size, mostly for the ions' polarisation beyond it. The motion and its forces are only those within the cell. By the forces that set off that motion, the phonons' mean energy is 32 meV, and so the Huang–Rhys factor is 10. That makes the band 0.24 eV wide at half its height in the cold, and 0.33 eV at 300 K. The two states' parabolas cross 1.4 eV up, which is the classical barrier to capture without light. Any error in HSE06's gap passes into these energies. Stiff modes rule the phonons' mean energy, so the Huang–Rhys factor is a lower bound. This isn't the light of a transition within Mo's own d or f shells, which wasn't calculated. This hybrid's light, as it's calculated here, wasn't checked against measurement.", "Where Mo has a partly filled d or f shell, its levels are less sure, since its starting structures and spins come mostly from semilocal functionals, and a hybrid too can misplace such a shell.", "HSE06 often makes so wide a gap too narrow, by a few tenths of an eV or, in the widest, by over 2 eV, so levels may lie further from one edge or both than is given, and one just inside the true gap may be missed."], "on DD-RSH-CAM": ["Our DFT code then relaxed the perfect cell and eleven of the defect's structures in DD-RSH-CAM, on the same lattice. The perfect cell's atoms hardly moved. The valence-band top is the perfect cell's highest level, moved by DD-RSH-CAM's step from its k-point to the true top, and the gap of 4.1 eV is DD-RSH-CAM's by our DFT code. DD-RSH-CAM's share of exact exchange falls from 100% at short range to 18% at long range, which is the inverse of the crystal's electronic permittivity, and is half way between at 0.4 Å.", "At each structure's end our DFT code searched for a lower electronic state, with the net spin free. The atoms were held in that search, so it can miss a state that is lower only once they have moved. For the states that count it found none more than 0.03 eV lower.", "Last, this hybrid relaxed the defect straight from each supplied structure. At +4 that gave the state that counts, whose gain on relaxing is from there.", "With r²SCAN, VASP also relaxed the states that are stable or nearly so in a larger supercell, of 128 atoms whose images lie 15.2 Å apart, and corrected them likewise. That changed their energies by +0.03 eV at +4, −0.14 eV at +3, −0.05 eV at +2, −0.01 eV at +1 and −0.01 eV at 0. DD-RSH-CAM wasn't run in that cell, and its energies at those charges are given the same changes. Any other charge takes the change of the nearest one that was repeated.", "As the Fermi level rises through the gap, the defect's charge goes from +3 to +2, then +1, then 0. (+3/+2) lies 1.27 eV above the valence-band top and 2.82 eV below the conduction-band bottom. (+2/+1) lies 2.19 eV above the valence-band top and 1.90 eV below the conduction-band bottom. (+1/0) lies 3.14 eV above the valence-band top and 0.95 eV below the conduction-band bottom. No negative state was found to be stable in the gap.", "Counting from the valence-band top, the study from r²SCAN's energies, in HSE06's gap of 3.4 eV, has (+3/+2) at 0.87 eV; (+2/+1) at 1.64 eV; (+1/0) at 2.49 eV. That puts (+3/+2) 2.51 eV, (+2/+1) 1.74 eV and (+1/0) 0.88 eV below HSE06's conduction-band bottom.", "At a charge of +3, with three unpaired electrons and 78% of the atoms' spin on one Mo, it has 6 S at 2.57 Å and 4 Zn at 2.69 Å. At a charge of +2, with two unpaired electrons and 78% of the atoms' spin on one Mo, it has 4 Zn at 2.57 to 2.68 Å and 6 S at 2.59 to 2.65 Å. At a charge of +1, with one unpaired electron and 78% of the atoms' spin on one Mo, it has 4 Zn at 2.54 to 2.65 Å and 6 S at 2.58 to 2.67 Å. At a charge of 0, it has 4 Zn at 2.52 to 2.56 Å and 6 S at 2.67 Å.", "The defect's own relaxation in DD-RSH-CAM gained 0.05 eV at +6, 0.05 eV at +5, 0.02 eV at +4, 0.08 eV at +3, 0.07 eV at +2, 0.07 eV at +1, 0.05 eV at 0, 0.04 eV at −1 and 0.05 eV at −2.", "At a charge of +1 the defect can capture a hole from the valence-band top, which frees 2.19 eV. The atoms then move, by 1.8 amu^½ Å in mass-weighted distance, and give 0.34 eV to phonons, so the emission peaks at 1.85 eV. Of that relaxation, 0.15 eV is the correction for the cell's size, mostly for the ions' polarisation beyond it. The motion and its forces are only those within the cell. By the forces that set off that motion, the phonons' mean energy is 33 meV, and so the Huang–Rhys factor is 10. That makes the band 0.25 eV wide at half its height in the cold, and 0.33 eV at 300 K. The two states' parabolas cross 2.5 eV up, which is the classical barrier to capture without light. Any error in DD-RSH-CAM's gap passes into these energies. Stiff modes rule the phonons' mean energy, so the Huang–Rhys factor is a lower bound. This isn't the light of a transition within Mo's own d or f shells, which wasn't calculated. This hybrid's light, as it's calculated here, wasn't checked against measurement.", "Where Mo has a partly filled d or f shell, its levels are less sure, since its starting structures and spins come mostly from semilocal functionals, and a hybrid too can misplace such a shell."]}, "run_times": ["HSE06 single point, with a search for lower states, in our DFT code, 2 runs (54 to 55 atoms): 116 to 360 s each on 8 vCPUs (AMD EPYC, Intel Xeon).", "HSE06 relaxation, with a search for lower states, in our DFT code, 10 runs (54 to 55 atoms): 53 to 1,244 s each on 8 vCPUs (AMD EPYC, Intel Xeon).", "HSE06 band edges of the host in our DFT code (2 atoms): 4 s on 16 vCPUs (AMD EPYC).", "DD-RSH-CAM single point, with a search for lower states, in our DFT code, 2 runs (54 to 55 atoms): 165 to 1,537 s each on 8 vCPUs (AMD EPYC, Intel Xeon).", "DD-RSH-CAM relaxation, with a search for lower states, in our DFT code, 11 runs (54 to 55 atoms): 70 to 1,870 s each on 8 vCPUs (AMD EPYC, Intel Xeon).", "DD-RSH-CAM band edges of the host in our DFT code (2 atoms): 7 s on 16 vCPUs (AMD EPYC).", "HSE06 relaxation, with a search for lower states, in our DFT code (55 atoms): 15 s on one H100.", "DD-RSH-CAM relaxation, with a search for lower states, in our DFT code (55 atoms): 42 s on one H100.", "HSE06 single point of a reference in our DFT code (1 atoms): 11 s on 8 vCPUs (AMD EPYC).", "r²SCAN single point, with a search for lower states, in our DFT code, 5 runs (54 to 55 atoms): 48 to 171 s each on 8 vCPUs (AMD EPYC, Intel Xeon).", "r²SCAN single point of a reference in our DFT code (1 atoms): 4 s on 8 vCPUs (AMD EPYC).", "G₀W₀ of the host in our DFT code (2 atoms): 6 s on 16 vCPUs (AMD EPYC).", "G₀W₀ of a doped supercell in our DFT code (55 atoms): 59 s on 16 vCPUs (AMD EPYC)."]}